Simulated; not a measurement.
{"formula": "LiPa2Pt3", "space_group": "C2/m", "property": "optical response and colour of a metal", "method": {"name": "r²SCAN", "program": "dft", "known_error": "In our tests on 21 metals, its reflectance near 633 nm missed the measured one by 4 percentage points in the median, but by 19 to 28 in copper, TiN and AuAl₂, and in an earlier test by 38 in VN."}, "notes": ["The spectrum is that of independent particles, without local fields or spin–orbit coupling. The free electrons' damping isn't calculated, but taken as 0.1 eV. The transitions between bands are smeared by 0.1 eV, and their lifetimes, which would smooth peaks and dips, are left out.", "A reflectance is a flat surface's at normal incidence, and the colour is that of its mirror reflection in daylight. They and ε are means over polarisations. The film is free-standing and has that mean ε, and the sunlight is AM1.5G. The sphere is far smaller than the wavelength, and a value for a range is a mean over photon energy.", "Correlation, which makes the electrons of a narrow f band heavier, is left out, so the real plasma energies are probably lower. r²SCAN misplaces the f levels of Pa, so the transitions from or to them are unreliable.", "The lowest plasmon is taken as the first energy at which ε₁ rises through zero with an ε₂ under 2, or under 5 if that zero is sharp. The strongest peak of energy loss can lie far higher. Over 8 eV ε₁ often grazes zero, so the plasmon can be many eV wide, and another zero could have counted. Its energy hasn't been tested against measurement.", "The remaining notes are on the crystal's structure and ground state.", "Few compounds of Pa have been made, so a missing competing phase is likelier than usual.", "DFT can miss strong correlation in the 5f bands of protactinium, so the real states at the Fermi level may be quite different."], "values": {"unscreened_plasma_energy_of_free_electrons_eV": 3.37, "least_unscreened_plasma_energy_over_polarisations_eV": 2.62, "polarisation_of_plasmon_and_onset": "in the direction in which the crystal conducts best", "lowest_plasmon_eV": 14.19, "interband_onset_eV": null, "reflectance_percent": {"450 nm": 48, "550 nm": 51, "633 nm": 52, "650 nm": 52}, "permittivity_at_633_nm": {"ε1": 2.5, "ε2": 21}, "interband_ε2": {"0.5 eV": 61, "0.75 eV": 43, "1 eV": 38, "1.25 eV": 30, "1.5 eV": 24, "2 eV": 20, "3 eV": 15, "5 eV": 12}, "colour_CIELAB": {"L*": 76, "a*": 1, "b*": 3, "C*": 3}, "sunlight_absorbed_by_an_opaque_piece_percent": 44, "daylight_through_a_10_nm_film_percent": 24, "width_of_hyperbolic_range_eV": 0.0, "absorption_of_a_small_sphere_in_water_um2_per_um3": {"400 to 700 nm": 14, "700 to 1350 nm": 5.1}, "mean_interband_ε2_from_800_to_2500_nm": 37}, "structure": {"cell": {"a": 9.8, "b": 4.255, "c": 5.647, "beta": 98.03}, "sites": [["Li", "2a", 0, 0, 0], ["Pa", "4i", 0.3208, 0, 0.2762], ["Pt", "2c", 0, 0, 0.5], ["Pt", "4i", 0.3781, 0, 0.7911]], "relaxed_in": "r²SCAN", "starting_structure": "a guess, made by putting other elements into another crystal's structure, and relaxing or resizing it with learned potentials"}, "ground_state": {"method": "r²SCAN", "program": "dft", "energy_above_hull_meV_per_atom": 0, "magnetic_order": "none"}, "notes_on_the_results": {"notes": ["The free electrons' plasma energy is 3.37 eV (3.7 nearly perpendicular to the ab plane, 3.7 along b and 2.6 at 4° from a). The plasmon is given for light polarised in the direction in which the crystal conducts best. That polarisation's ε₁ first rises through zero at 0.82 eV, but with an ε₂ of 37 that is too damped to count as a plasmon. The lowest zero that is sharp, or has little loss, is the plasmon at 14.19 eV.", "For light polarised in the direction in which the crystal conducts best, the ε₂ of the transitions between bands is already over 1 at 0.3 eV, the lowest energy that is looked at, so no onset is given. A clear window, in which it stays under 1 just above the plasmon, is looked for only where the plasmon lies under 5 eV.", "At 633 nm, by axis, ε is −0.15 + 22i at 12° from a, 3.6 + 18i along b and 4.1 + 21i at 20° from c. Depending on the polarisation, the reflectance runs from 49 to 55%, a contrast of 6 points.", "The absorption of a small sphere of it in water has no strong, clear peak between 0.5 and 5 eV, but rises to 42 μm² per μm³ by 5 eV. The sphere's plasmon needs ε₁ near −3.5 and a small ε₂.", "From 0.31 eV to 1.71 eV, ε₁ is negative for one polarisation and positive for another, and that is the widest of several such stretches. But to count as hyperbolic it has to be larger in size than ε₂ in both, and no such range is 0.05 eV wide. Within that stretch it comes nearest at 0.80 eV, where ε is −9.2 + 45i along b and 8.9 + 45i at 35° from a."]}, "run_times": {"this_property": ["r²SCAN single point with independent-particle optics (6 atoms, 560 k-points, 280-point k-mesh for the optics, 117 bands, k·p interpolation between the k-points): 1.9 min on 4 vCPUs (Intel Xeon)."]}}